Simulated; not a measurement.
{"material": "Cmcm YGe(010) on Fm-3m Pt(110)", "family": "joints between two conductors", "design": {"substrate": "Pt", "film": "YGe", "fit": 1}, "method": "One abrupt interface between two stoichiometric slabs in vacuum, at 0 K, with the film strained to the substrate. Indices are on the axes of each space group's standard setting. Each crystal was relaxed beforehand in r²SCAN+rVV10 in VASP. The learned potential PET-MAD ranked its faces and endings, and with D3 chose the arrangement, and but for magnetic metals and some other magnets set the film's thinning and inner displacements and each slab's far face, which DFT holds as they are. r²SCAN+rVV10 in our DFT code (PAW, 480 eV, dipole correction) relaxed up to 6 Å on each side of the interface, and the same atoms of each slab alone, for up to three pairs of endings. The values are those of the pair with the highest work of separation less the cost of its two cuts, which is the potential's less what the bare slabs gain in DFT.", "check_against_measurements": {"summary": "The works were compared with published values for 30 pairs. The 6 pairs of solid elements, whose values rest on estimated surface energies, were 0.27 J/m² off (root mean square), but the 24 of a metal on a carbide, nitride or boride, mostly measured as liquid drops and then raised by 28% (the median by which the solid metals' calculated surface energies exceed their liquids' measured surface tensions), were 1.3 J/m² too high on average, and their differences hardly beat predicting none (1.15 against 1.26 J/m²). The work functions of 41 faces, nearly all of elements, were 0.31 eV off, and 0.11 eV too low on average. Works between other compounds, and the distance, are unchecked. About a fifth of the library was added after this comparison: most of its magnets, ordered alloys and semimetals, every crystal of over 24 atoms, and those with Pr, Nd or a noble gas.", "properties": {"work of separation": {"bar": "missed, with an error in a change of 1.18 J/m², against a bar of 0.45 and 1.44 for predicting no change", "least_change_taken_as_resolved": "1.45 J/m²"}, "contact potential": {"bar": "missed, with an error in a change of 0.41 eV, against a bar of 0.30 and 0.82 for predicting no change", "least_change_taken_as_resolved": "0.45 eV"}}}, "warnings": ["Nothing tests how far the two crystals would react in time, or whether this interface could be grown. Other faces, endings or oxygen contents can give very different values."], "substrate": {"formula": "Pt", "space_group": "Fm-3m", "lattice_lengths_A": [3.935, 3.935, 3.935], "face": "(110)", "cells_in_the_ending": 1, "outer_planes_before_relaxing": "Pt, Pt at 1.4 Å, Pt at 2.8 Å", "bare_work_function_eV": 5.43}, "film": {"formula": "YGe", "space_group": "Cmcm", "lattice_lengths_A": [4.276, 10.685, 3.942], "face": "(010)", "cells_in_the_ending": 1, "outer_planes_before_relaxing": "Y, Ge at 0.6 Å, Ge at 2.4 Å, Y at 3.0 Å", "on_the_relaxed_bare_face": "each element's outermost atom lies at a depth of 0.0 Å for Y and 0.4 Å for Ge", "note": "The lattice lengths are the unstrained crystal's, and the bare levels the strained film's.", "bare_work_function_eV": 2.55}, "fit": "2 cells of YGe(010) on 3 of Pt(110), with [001] along [001], in 32.9 Å² and 51 atoms; the film is strained by −0.2% and −2.4% in the plane and +0.7% along its normal", "values": {"work_of_separation_J_per_m2": 4.59, "shortest_distance_across_A": 2.45, "contact_potential_eV": -2.88}, "standard_errors": {}, "definitions": {"work_of_separation_J_per_m2": "The energy to part the interface into two relaxed slabs, with the film still strained.", "shortest_distance_across_A": "The shortest distance between an atom of the substrate and one of the film.", "contact_potential_eV": "The film's work function less the substrate's, on the bare faces that join."}, "search": ["the learned potential PET-MAD, with D3's dispersion, relaxed 32 placings of 2 pairs of endings, and has a work of separation of 4.71 J/m² for this one", "YGe ends, before relaxing and in one cell of its face, in Y, Ge at 0.6 Å, Ge at 2.4 Å, Y at 3.0 Å"], "other_endings": ["in the same DFT with YGe ending in Ge, Y at 0.6 Å, Y at 3.0 Å, which ranks 0.45 J/m² behind: contact potential −1.08 eV and work of separation 4.19 J/m², with a bare work function of 4.35 eV for YGe and Ge–Pt nearest across (its joined cell's furthest atom, of Y, moved 0.82 Å)"], "bonding": "shortest distance across 2.45 Å (Ge–Pt, the film's atom first); contacts within 1.17 times their covalent radii and 0.7 Å of both atoms' shortest: Ge–Pt 9.1 per nm² at 2.45–2.58 Å, Y–Pt 30.4 per nm² at 2.78–3.04 Å", "structure": {"cell_A": [[0.0, 3.935, 0.0], [-8.348, 0.0, 0.0], [0.0, 0.0, 40.32]], "symbols": "Pt Pt Pt Pt Pt Pt Pt Pt Pt Pt Pt Pt Pt Pt Pt Pt Pt Pt Pt Pt Pt Pt Pt Pt Pt Pt Pt Y Ge Ge Y Y Ge Ge Y Y Ge Ge Y Y Ge Ge Y Y Ge Ge Y Y Ge Ge Y", "substrate_atoms": 27, "positions_from_the_learned_potential_A": [[-5.55, 0.0, 6.93], [-4.17, 1.97, 8.1], [-2.78, 0.0, 9.6], [-4.17, 1.97, 10.99], [-5.57, 0.0, 12.35], [-4.15, 1.97, 13.78], [-5.53, 3.93, 15.13], [-4.15, 1.97, 16.64], [-5.62, 3.93, 17.88], [-2.77, 0.0, 6.93], [-1.38, 1.97, 8.1], [-8.34, 0.0, 9.6], [-1.39, 1.97, 10.99], [-2.78, 0.0, 12.35], [-1.41, 1.97, 13.78], [-2.78, 3.93, 15.25], [-1.42, 1.97, 16.64], [-2.78, 3.93, 18.21], [-8.34, 0.0, 6.93], [-6.95, 1.97, 8.1], [-5.56, 0.0, 9.6], [-6.95, 1.97, 10.99], [0.0, 0.0, 12.35], [-6.95, 1.97, 13.72], [-0.03, 3.93, 15.13], [-6.96, 1.97, 16.44], [-8.29, 3.93, 17.88], [-0.7, 3.93, 33.39], [-6.96, 1.96, 32.92], [-6.96, 3.92, 31.07], [-0.7, 1.95, 30.48], [-6.96, 3.92, 28.1], [-4.87, 1.96, 27.51], [-0.7, 3.92, 25.7], [-6.96, 1.95, 25.11], [-4.93, 3.93, 22.73], [-6.96, 1.96, 21.87], [-6.96, 3.93, 20.09], [-0.89, 1.96, 19.58], [-4.87, 3.93, 33.39], [-2.78, 1.96, 32.92], [-2.78, 3.92, 31.07], [-4.87, 1.95, 30.48], [-2.78, 3.92, 28.1], [-0.7, 1.96, 27.51], [-4.87, 3.92, 25.7], [-2.78, 1.95, 25.11], [-0.63, 3.93, 22.73], [-2.78, 1.96, 22.28], [-2.78, 3.93, 20.67], [-4.67, 1.96, 19.58]], "relaxed_positions_A": [[-5.55, 0.0, 6.93], [-4.17, 1.97, 8.1], [-2.78, 0.0, 9.6], [-4.17, 1.97, 10.99], [-5.57, 0.0, 12.35], [-4.16, 1.97, 13.77], [-5.54, 3.93, 15.09], [-4.15, 1.97, 16.61], [-5.63, 3.93, 17.82], [-2.77, 0.0, 6.93], [-1.38, 1.97, 8.1], [-8.34, 0.0, 9.6], [-1.39, 1.97, 10.99], [-2.78, 0.0, 12.35], [-1.41, 1.97, 13.77], [-2.78, 3.93, 15.24], [-1.41, 1.97, 16.61], [-2.78, 3.93, 18.19], [-8.34, 0.0, 6.93], [-6.95, 1.97, 8.1], [-5.56, 0.0, 9.6], [-6.95, 1.97, 10.99], [0.0, 0.0, 12.35], [-6.96, 1.97, 13.7], [-0.02, 3.93, 15.09], [-6.96, 1.97, 16.4], [-8.29, 3.93, 17.82], [-0.69, 3.94, 33.36], [-6.96, 1.97, 32.89], [-6.96, 3.93, 31.04], [-0.69, 1.96, 30.45], [-6.96, 3.93, 28.07], [-4.87, 1.97, 27.48], [-0.7, 3.93, 25.67], [-6.96, 1.96, 25.08], [-4.93, 3.93, 22.74], [-6.96, 1.96, 21.82], [-6.96, 3.93, 20.03], [-0.9, 1.97, 19.53], [-4.87, 3.94, 33.36], [-2.78, 1.97, 32.89], [-2.78, 3.93, 31.04], [-4.87, 1.96, 30.45], [-2.78, 3.93, 28.07], [-0.7, 1.97, 27.48], [-4.87, 3.93, 25.67], [-2.78, 1.96, 25.08], [-0.63, 3.93, 22.74], [-2.78, 1.96, 22.26], [-2.78, 3.93, 20.64], [-4.66, 1.97, 19.53]], "largest_force_eV_per_A": 0.017}, "run_times": ["structure search with the learned potential PET-MAD and D3 (51 atoms): 89 s on 16 vCPUs (Intel Xeon).", "r²SCAN+rVV10 relaxation of a slab in our DFT code, 4 runs (24 to 51 atoms): 23 to 152 s each on 16 vCPUs (AMD EPYC, Intel Xeon).", "r²SCAN+rVV10 single point of a slab in our DFT code, 4 runs (24 to 51 atoms): 13 to 205 s each on 16 vCPUs (AMD EPYC, Intel Xeon).", "r²SCAN+rVV10 relaxation of a slab in our DFT code (24 atoms): 62 s on 16 vCPUs (Intel Xeon).", "r²SCAN+rVV10 single point of a slab in our DFT code (24 atoms): 37 s on 16 vCPUs (AMD EPYC)."]}